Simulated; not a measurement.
{"formula": "Sr2IBr3", "space_group": "R-3m", "property": "effective masses", "method": {"name": "r²SCAN+rVV10 without spin–orbit coupling or phonons, as the bare bands' conductivity masses, averaged over each edge's carriers at 300 K", "program": "The DFT code and BoltzTraP2 26.3.1", "known_error": "In our tests against HSE06 with spin–orbit coupling, r²SCAN's mean masses were 8% off for the electrons of 12 semiconductors and 13% off for the holes of nine, which were mostly too light."}, "notes": ["A carrier's mass is the harmonic mean over directions.", "The distance to the next band is the least at one k-point, among the states within 0.1 eV of the edge.", "Spin–orbit coupling on its heavy atoms can change the masses markedly.", "The remaining notes are on the crystal's structure and ground state.", "The gap of a halide in r²SCAN+rVV10 is typically 25 to 35% too narrow, by our tests.", "With spin–orbit coupling a gap in r²SCAN+rVV10 is usually too narrow, so it needn't be nearer the real one than the gap without."], "structure": {"cell": {"a": 9.283, "c": 18.686}, "sites": [["Sr", "3a", 0, 0, 0], ["Sr", "9e", 0.5, 0, 0], ["I", "6c", 0, 0, 0.2329], ["Br", "18h", 0.1642, 0.8358, 0.5873]], "relaxed_in": "r²SCAN+rVV10", "starting_structure": "a calculated one from the Alexandria database"}, "values": {"electron_mass_mₑ": 0.56, "electron_masses_by_direction_mₑ": {"in the ab plane": 0.61, "along c": 0.48}, "electron_density_of_states_mass_mₑ": 0.53, "effective_density_of_conduction_states_at_300_K_per_cm3": 9.6e+18, "conduction_bottom_at": "Γ", "distance_to_the_next_conduction_band_eV": 0.16, "hole_mass_mₑ": 1.2, "hole_masses_by_direction_mₑ": {"in the ab plane": 1.8, "along c": 0.71}, "hole_density_of_states_mass_mₑ": 1.2, "effective_density_of_valence_states_at_300_K_per_cm3": 3.3e+19, "valence_top_at": "Γ", "distance_to_the_next_valence_band_eV": 0.19}, "ground_state": {"method": "r²SCAN+rVV10", "program": "dft", "energy_above_hull_meV_per_atom": 66, "magnetic_order": "none"}, "run_times": {"this_property": ["r²SCAN+rVV10 single point with band energies (12 atoms, 3×3×3 k-mesh, bands at 19 k-points): 26 s on 4 vCPUs (Intel Xeon).", "r²SCAN+rVV10 single point with band energies, 4 runs (12 atoms, 3×3×3 k-mesh): from 10 s (bands at 93 k-points) to 20 s (bands at 320 k-points) on 16 vCPUs, summing to 61 s.", "BoltzTraP2, band interpolation and Boltzmann transport (12 atoms, 8 bands, 242 irreducible k-points): 4 s on 4 vCPUs (AMD EPYC).", "Together these used 18 vCPU-minutes."]}}